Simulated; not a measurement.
{"step": "SiH3F* → SiH3* + F*", "face": "Mo(321)", "about": "Part of a network of reactions for the thermal atomic layer deposition of Mo on itself. The slab was cut from the crystal at rev-vdW-DF2's lattice (a = 3.149 Å), and is 8.2 Å thick, with its lowest 45% of atoms held. It has narrow (110) terraces, between close-packed steps. In rev-vdW-DF2's tests of this slab with Cl, CO and an adatom, a finer k-mesh than the energies' moved an energy of adsorption by up to 0.02 eV (0.9%), a wider cell (where the site was the same) by 0.010 eV (0.5%), and more held layers by 0.007 eV (0.4%), where the percentages are of those energies' mean size.", "method": "Plane-wave PAW DFT in our DFT code. rev-vdW-DF2 made the structures and vibrations, from starts that learned potentials proposed, and r²SCAN+rVV10, optB88-vdW and RPBE are single points on those structures. optB88-vdW is close kin to rev-vdW-DF2, so their agreement shows little, and RPBE has no dispersion, so it binds large fragments too weakly. A star marks what is adsorbed. Each fragment is alone in its cell on a clean face, where a film that grows is crowded and rough. Energies are electronic, with no zero-point energy unless they say so. The slab is Mo66, with its lowest 30 atoms held, in a cell of 1.11 nm² by 25 Å, with a dipole correction. Its k-mesh is 2×2 shifted for structures and 3×3 for energies, which are extrapolated from a Gaussian smearing of 0.2 eV. Each energy had a search for lower electronic states. rev-vdW-DF2's also tested for a magnet, and the other methods have spin only where it found one. Wavenumbers are with the slab held still, so by the reduced mass the stretch of a bond to one of its atoms is too low, by up to about half where that atom is much the lighter. Reactants and products are each at their lowest found, and apart, from runs that aren't among those timed here. For a metal complex that any cycle doses, a whole silane, H2, O2, O3 and N2O, that is only among the forms in which it lands from the gas. Free molecules and solids were relaxed in rev-vdW-DF2 too, in cells and meshes of their own, and each method has one cutoff for them and the slab. Atoms count as bonded within 1.22 times the sum of their covalent radii plus 0.1 Å, and hollows of different stacking aren't told apart.", "search": "The learned potential PET-MAD began 36 scans and 80 guesses with the bonds half made, and refined the lowest. Another learned potential climbed from 32 copies of the lowest tops. DFT tried 2 of the lowest paths, and a lower one may exist. Moves between sites and conformers are taken to be faster than the step. One calculator jumped between all these structures, which is the likely cause of any warning on its trajectory's energy.", "known_errors": ["Against 15 barriers of small molecules on Ru, Rh, Ir and NiAl, derived from measurements (three are those of functionals that match molecular beams, one of them RPBE), the mean absolute error was 0.41 eV (46% of the mean size) in rev-vdW-DF2, 0.50 (55%) in r²SCAN+rVV10, 0.35 (39%) in optB88-vdW and 0.16 (18%) in RPBE. On average rev-vdW-DF2 put the 7 from the gas 0.56 eV (77%) too low, the 5 splittings on the surface 0.29 eV (31%) too low and the 3 recombinations 0.28 eV (22%) too high. In rev-vdW-DF2, 29 differences between them of over 0.2 eV (0.87 on average) were 58% off, and 86% had the right sign. So rev-vdW-DF2 missed our pass mark (0.2 eV and 25%, with differences under 50% off and 85% right in sign). RPBE met it. Trends between faces are barely tested. No measured case had a halogen, a precursor or a large ligand, or was on Mo or a silicide.", "A random 162 steps were searched again on PET-MAD alone, about three times as hard and from another seed. In rev-vdW-DF2 its top was over 0.1 eV lower (about 14% of a typical barrier) in 24, and that much higher in 11. Only 10 of the lower ones were converged saddles that lead to the products, and those were at most 0.5 eV lower.", "As a test of the program alone, VASP made r²SCAN+rVV10 single points on the same structures for 1099 steps of smaller fragments without spin. Its barriers differed from our DFT code's by a mean 0.004 eV (0.6% of their mean size), and by at most 0.03."], "outcome": "On the lowest proposed path DFT couldn't converge this step's saddle, so the barrier is only an estimate, which may be too high or too low. The top is no stationary point: DFT relaxed it with its reacting coordinates held where PET-MAD's path was highest, and with springs on any other bond within the adsorbate that was about to part. Its distances from the slab were held too, as a first relaxation slid away from that point or was otherwise unsound. ", "reaction_energy_eV": {"rev-vdW-DF2": -0.95, "r²SCAN+rVV10": -1.03, "optB88-vdW": -0.95, "RPBE": -0.85, "range": "0.18 eV, 19% of their mean size (0.08 eV without RPBE)", "signs": "agree"}, "in_rev-vdW-DF2": {"apart": {"SiH3F*": "Si to 3 Mo; H to 1 Mo (×3)", "F*": "F to 2 Mo", "SiH3*": "Si to 6 Mo; H to 1 Mo (×2)"}, "at_the_top": {"bonds_to_the_slab_Å": {"F1–Mo(s)": [2.41, 2.47], "Si2–Mo(s)": [2.55, 2.62, 2.63], "H4–Mo(s)": [1.9], "H5–Mo(s)": [1.81]}, "own_bonds_Å": {"F1–Si2": 1.76, "Si2–H3": 1.49, "Si2–H4": 1.65, "Si2–H5": 1.77}, "bader_charge_e": -0.79, "bader_charges_e": {"F1": -0.86, "Si2": 1.76, "H3": -0.62, "H4": -0.59, "H5": -0.47}, "work_function_eV": {"clean": 4.45, "with_it": 4.46}, "d_band_centre_of_the_bonded_atoms_when_clean_eV": -0.18, "largest_move_of_a_slab_atom_Å": 0.13, "wavenumbers_cm-1": "45i 121 163 178 330 404 520 539 596 773 915 1300 1376 1560 2146", "structure_Å": "F1 0.00 0.00 1.93; Si2 -0.47 -1.63 1.46; H3 -0.65 -2.10 2.86; H4 -2.02 -1.20 1.11; H5 -0.48 -3.32 0.92; Mo(s) -0.65 1.48 0.07; Mo(s) 1.37 -0.45 0.00; Mo(s) 0.34 -2.86 -0.62; Mo(s) -1.69 -0.92 -0.74"}}, "doubts": ["Some of these results are doubtful; see the notes after them."], "notes_on_the_results": {"doubts": ["On PET-MAD the molecule broke as it landed in 37 of 40 tries, so it probably also has a faster way to split than this one."]}, "run_times": ["a search for a fragment's poses with the learned potential PET-MAD (71 atoms): 250 s on 16 vCPUs (AMD EPYC).", "a search for a step's saddles with the learned potential PET-MAD (71 atoms): 2,131 s on 16 vCPUs (AMD EPYC).", "rev-vdW-DF2 search for a saddle and its ends in our DFT code, with the learned potential PET-MAD choosing the steps (71 atoms): 707 s on 16 vCPUs (AMD EPYC).", "rev-vdW-DF2 relaxation of a slab in our DFT code (66 atoms): 29 s on 16 vCPUs (AMD EPYC).", "rev-vdW-DF2 single point on a slab in our DFT code, with a search for lower electronic states, 3 runs (66 to 71 atoms): 16 to 300 s each on 16 vCPUs (AMD EPYC).", "r²SCAN+rVV10 single point on a slab in our DFT code, with a search for lower electronic states, 2 runs (66 to 71 atoms): 117 to 265 s each on 16 vCPUs (AMD EPYC).", "optB88-vdW single point on a slab in our DFT code, with a search for lower electronic states, 2 runs (66 to 71 atoms): 36 to 135 s each on 16 vCPUs (AMD EPYC, Intel Xeon).", "RPBE single point on a slab in our DFT code, with a search for lower electronic states, 2 runs (66 to 71 atoms): 34 to 39 s each on 16 vCPUs (AMD EPYC).", "searches for saddles and their ends with a learned potential, and not DFT (71 atoms): 24 s on one shared H100.", "rev-vdW-DF2 relaxation of a held top in our DFT code, with the learned potential PET-MAD choosing the steps (71 atoms): 176 s on 16 vCPUs (Intel Xeon).", "rev-vdW-DF2 force constants of an adsorbate by finite differences in our DFT code (71 atoms): 1,333 s on 16 vCPUs (Intel Xeon)."]}